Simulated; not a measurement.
{"formula": "K2SrUTe4", "space_group": "P2/m", "property": "effective masses", "method": {"name": "r²SCAN+rVV10 without spin–orbit coupling or phonons, as the bare bands' conductivity masses, averaged over each edge's carriers at 300 K", "program": "The DFT code and BoltzTraP2 26.3.1"}, "notes": ["A carrier's mass is the harmonic mean over directions.", "The distance to the next band is the least at one k-point, among the states within 0.1 eV of the edge.", "A density-of-states mass is that of one band with both spins which would hold as many carriers.", "The moments are held in their order, which a real crystal may have lost at 300 K. Another order, even of nearly the same energy, can halve or double a heavy mass.", "In reality an actinide's 5f bands are much changed by spin–orbit coupling and by correlation, which are left out, so the figures for any edge that is made of them are only a rough guide.", "Coordinates of k are in the reciprocal axes of the conventional cell.", "The remaining notes are on the crystal's structure and ground state.", "A partly filled 5f shell has several states in r²SCAN, and a calculation can end in one that is up to 0.1 eV per atom above the lowest, with another gap and another ranking of the magnetic orders.", "The ground state's moments on uranium are the spins alone, without the orbital moments that spin–orbit coupling brings. The real moments on uranium, and their order, may be quite different, or they may vanish.", "Spin–orbit coupling, which is left out, splits the 5f bands of uranium, and may change the band gap markedly.", "r²SCAN+rVV10 can choose the wrong magnetic order, or give one to a crystal that really has none."], "caution": "Some of these results are doubtful; see the notes after them.", "values": {"electron_mass_mₑ": 3.3, "electron_masses_by_direction_mₑ": {"along b": 1.6, "at 6° from a": 4.0, "at 6° from the normal to the ab plane": 19}, "electron_density_of_states_mass_mₑ": 2.6, "effective_density_of_conduction_states_at_300_K_per_cm3": 1e+20, "conduction_bottom_at": "zone-boundary point k = (0, 0.5, 0)", "distance_to_the_next_conduction_band_of_its_spin_eV": 0.28, "distance_to_the_conduction_bottom_of_the_other_spin_eV": 1.11, "hole_mass_mₑ": 1.1, "hole_masses_by_direction_mₑ": {"along b": 0.4, "at 7° from a": 4.5, "at 7° from the normal to the ab plane": 11}, "hole_density_of_states_mass_mₑ": 1.2, "effective_density_of_valence_states_at_300_K_per_cm3": 3.2e+19, "valence_top_at": "Γ", "distance_to_the_next_valence_band_of_its_spin_eV": 0.37, "distance_to_the_valence_top_of_the_other_spin_eV": 0.56}, "structure": {"cell": {"a": 8.042, "b": 4.644, "c": 8.466, "beta": 108.12}, "sites": [["K", "1a", 0, 0, 0], ["K", "1e", 0.5, 0.5, 0], ["Sr", "1f", 0, 0.5, 0.5], ["U", "1g", 0.5, 0, 0.5], ["Te", "2m", 0.2628, 0, 0.718], ["Te", "2n", 0.2777, 0.5, 0.2858]], "relaxed_in": "r²SCAN+rVV10", "starting_structure": "a calculated one from the Alexandria database"}, "ground_state": {"method": "r²SCAN+rVV10", "program": "dft", "energy_above_hull_meV_per_atom": 8, "magnetic_order": "ferromagnetic"}, "notes_on_the_results": {"notes": ["The gap of these bands, 0.35 eV, is well under HSE06's, 1.54, so their edges may be other states than the real ones, or have other shapes.", "The remaining notes are on the crystal's structure and ground state.", "In r²SCAN+rVV10, a gap as narrow as this crystal's is often half the real one, or less."], "on_the_method": {"known_error": "We have no test on magnets or on bands as narrow as its electrons', whose masses depend strongly on the functional, and whose real carriers often hop as small polarons."}}, "run_times": {"this_property": ["r²SCAN+rVV10 single point with band energies, 6 runs (8 atoms, 288 k-points, spin-polarised): from 39 s (bands at 52 k-points) to 1.7 min (bands at 288 k-points) on 16 vCPUs (Intel Xeon), summing to 6.6 min.", "BoltzTraP2, band interpolation and Boltzmann transport (8 atoms, 5 bands, 814 irreducible k-points): 20 s on 4 vCPUs (AMD EPYC).", "Together these used 1.8 vCPU-hours."]}}